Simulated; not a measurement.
{"formula": "Rb2Nb3F9", "space_group": "C2/m", "property": "magnetic ground state among collinear orders", "method": {"name": "r²SCAN", "program": "dft", "known_error": "On insulators without a U in our tests, it told rightly whether a magnet has a net moment or is an antiferromagnet in 124 of 135, missed measured ordered moments by 0.4 μB on average, and gave an order to 9 of 22 that really have none. Its competing phases and elements may have used any of our builds. Put on one zero, their energies agreed within 0.13 meV per atom in nine of ten, but about one magnetic run in fifty ended in another state."}, "notes": ["The gap of a halide in r²SCAN is typically 25 to 35% too narrow, by our tests."], "values": {"magnetic_order": "none", "kind_of_order_is_decided_in_this_method": true, "net_moment_μB_per_formula_unit": 0.0}, "structure": {"cell": {"a": 8.916, "b": 15.006, "c": 8.181, "beta": 115.56}, "sites": [["Rb", "8j", 0.1122, 0.1614, 0.3077], ["Nb", "4i", 0.3795, 0, 0.151], ["Nb", "8j", 0.1481, 0.4085, 0.1534], ["F", "4g", 0, 0.3013, 0], ["F", "4i", 0.177, 0, 0.6731], ["F", "4i", 0.2414, 0, 0.2972], ["F", "8j", 0.0264, 0.3986, 0.3219], ["F", "8j", 0.1946, 0.1889, 0.6772], ["F", "8j", 0.2088, 0.0996, 0.9952]], "relaxed_in": "r²SCAN", "starting_structure": "a calculated one from the Alexandria database"}, "ground_state": {"method": "r²SCAN", "program": "dft", "energy_above_hull_meV_per_atom": 0}, "notes_on_the_results": {"notes": ["No moments survive from a start with parallel spins."]}}